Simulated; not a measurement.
{"material": "amorphous SiO₂", "defect": "Mn in place of Si", "method": "These results are calculated by density functional theory, in the hybrid HSE06 unless a key names another functional. The film is modelled by 6 periodic cells, with no surface, which were chosen from 12 for a low energy, a wide gap and few dangling bonds. First the learned potential PET-MAD-S 1.6 quenched them from the melt at about 80 K/ps, with springs to keep hot anions from pairing. r²SCAN then aged each by keeping whichever of over 100 local disturbances lowered it, and r²SCAN+rVV10 relaxed it to zero stress. Plain r²SCAN then relaxed its atoms once more. Each site is a random Si atom of a cell. The film only relaxes about the defect, and isn't melted or annealed with it, so an impurity that was there during growth may be bonded otherwise. Our plane-wave PAW DFT code relaxed each charge at fixed volume and spin, first in r²SCAN (500 eV) from distorted starts and from the neighbouring charges' structures, and then in HSE06 (450 eV) from the best of those, at the k-point (¼, ¼, ¼), with Γ too for the band edges. Spin–orbit coupling and zero-point motion are left out. Charged cells have Kumagai and Oba's correction, and vertical levels that of Gake et al., both in our own code, with the film's dielectric constants from perturbation theory in r²SCAN, at Γ in one to three of its cells.", "known_error": "In our tests, mostly on vacancies, H and main-group guests in oxides and nitrides, a site's thermodynamic level in HSE06 moved by 0.05 eV in VASP at the same structures (root mean square), by 0.2 in a cell four times as large, and by 0.2 with 60% more starts, which moved a mean of six sites by 0.1. Most hardly moved, and a few by 1 eV or more. Those starts moved HSE06's vertical levels by 0.4 eV, and formation energies in both HSE06 and r²SCAN by 0.2, apart from two sites in Si₃N₄. Where we compared them, HSE06's gaps of such cells lay from about 1.5 eV under measured ones (SiO₂ and AlN) to about 1 over (Nb₂O₅), so whether a level near an edge is in a real film's gap isn't settled.", "check_against_measurements": "In HSE06, eleven vertical levels in amorphous oxides were 0.9 eV from measured absorption, photoemission and detrapping energies (root mean square), which misses our bar of 0.6, though an absorption also has the attraction that these leave out. The error in a change was 1.2 eV, against 2.1 for predicting none. HSE06's thermodynamic levels in two silicate glasses failed against redox potentials in melts: under 80% of pairs were in order, and changes were worse than predicting none. A melt compensates each charge and these cells don't, and the errors follow the defect's charge, by about 1 eV for each unit.", "warnings": ["Some of these results are doubtful; see the notes after them."], "definitions": "A level is the Fermi level at which two relaxed charges are equal in energy, whatever barrier lies between them. A vertical level keeps the atoms of its first charge, and has no attraction between electron and hole. Each method's edges are its own highest filled and lowest empty levels of the same cell with nothing added. They can be tail states, and they and the film's own traps can lie on the miscoordinated atoms that a fast quench leaves. U is the level at which a charge gains an electron less that at which it loses one. It is given only at sites where every carrier is on or beside the defect, and the spin on the Mn changes in both steps with no bond between anions made or broken, so its mean needn't be the difference of the mean levels. A carrier counts as spread if under about half of it lies in a sphere of 15 atoms' volume. So small a cell can't hold a shallow, hydrogen-like state. A state with no unpaired electron is spin-restricted. Each method has its own state of each charge, which is the lowest that it found, except that one with a spread carrier has to be 0.7 eV lower to count, and one with a carrier trapped elsewhere 0.5 eV. Charges that weren't tried can be lower, as the film itself can trap further carriers. A bond is any contact within 0.45 Å of the covalent radii's sum that no third atom bridges at over 80°. Formation energies have the Fermi level at the method's own valence edge, and exchange atoms with δ-Mn and Si. They leave out what the glass itself gained, where undoing the defect shows a gain. If the Mn held all the change, its formal valence would be the charge plus 4. An atom's spin or share is that in its Voronoi cell.", "charges_tried": ["+1", "0", "−1", "−2"], "site": "3 of 6", "place_angstrom": [2.36, 0.97, 8.18], "bonds_of_the_Si_that_was_there_in_r2scan": "O at 1.60, O at 1.61, O at 1.61, O at 1.61 Å", "the_host_cells_atoms_by_number_of_bonds_in_r2scan": {"O": {"2": 72}, "Si": {"4": 36}}, "structure_before_relaxing_made_from_the_r2scan_host": {"lattice_angstrom": [[11.573, 0.278, -0.173], [0.278, 11.647, -0.398], [-0.173, -0.398, 12.012]], "positions_angstrom": {"O1": [11.55, 1.8, 0.83], "O2": [6.22, 11.76, 7.34], "O3": [9.06, 4.94, 7.55], "O4": [9.46, 1.67, 4.5], "O5": [2.82, 9.29, 10.07], "O6": [7.83, 0.16, 9.58], "O7": [5.97, 9.45, 3.18], "O8": [5.04, 8.09, 9.3], "O9": [9.36, 8.62, 0.98], "O10": [10.92, 0.62, 6.37], "O11": [7.13, 5.08, 9.16], "O12": [0.29, 8.32, 0.13], "O13": [6.18, 2.17, 6.28], "O14": [11.46, 4.52, 8.47], "O15": [6.84, 6.25, 6.73], "O16": [9.42, 6.23, 2.07], "O17": [9.95, 2.42, 8.13], "O18": [7.97, 3.73, 5.26], "O19": [4.25, 6.67, 6.3], "O20": [4.4, 7.66, 2.12], "O21": [3.64, 11.32, 11.55], "O22": [7.16, 9.54, 8.37], "O23": [1.06, 10.72, 11.32], "O24": [9.03, 8.34, 3.58], "O25": [0.81, 1.28, 8.5], "O26": [10.84, 4.31, 1.14], "O27": [2.21, 3.88, 9.85], "O28": [11.27, 8.5, 5.04], "O29": [9.69, 3.98, 3.41], "O30": [7.28, 8.12, 10.61], "O31": [9.84, 0.25, 11.17], "O32": [7.1, 7.46, 2.0], "O33": [9.38, 9.54, 9.69], "O34": [6.67, 11.41, 4.75], "O35": [1.03, 6.26, 1.43], "O36": [5.77, 2.05, 1.22], "O37": [2.91, 9.65, 0.79], "O38": [0.55, 5.64, 10.83], "O39": [10.62, 11.47, 8.32], "O40": [3.7, 2.53, 2.79], "O41": [3.81, 9.52, 7.5], "O42": [4.88, 0.26, 3.14], "O43": [10.87, 10.9, 0.81], "O44": [11.3, 9.16, 2.58], "O45": [2.97, 0.24, 9.46], "O46": [2.83, 4.79, 7.46], "O47": [3.2, 2.32, 7.94], "O48": [2.83, 7.27, -0.07], "O49": [8.33, 0.5, 6.56], "O50": [5.54, 6.06, 10.92], "O51": [5.14, 8.74, -0.09], "O52": [2.07, 9.24, 5.57], "O53": [10.55, 3.68, 5.95], "O54": [6.18, 2.53, 3.71], "O55": [4.28, 10.4, 4.9], "O56": [2.76, 7.27, 8.41], "O57": [4.34, 1.89, 10.96], "O58": [8.51, 7.28, 8.47], "O59": [1.81, 7.33, 3.75], "O60": [1.57, 6.69, 6.22], "O61": [5.64, 11.17, 9.85], "O62": [9.91, 10.68, 4.3], "O63": [0.06, 3.0, 11.02], "O64": [4.72, 4.18, 9.17], "O65": [2.75, 4.99, 2.92], "O66": [5.87, 7.0, 4.3], "O67": [11.7, 5.56, 3.37], "O68": [1.82, 3.33, 1.11], "O69": [5.49, 4.56, 5.28], "O70": [2.43, 0.01, 6.89], "O71": [6.23, 3.59, 11.29], "O72": [4.28, 4.17, 0.85], "Si73": [10.28, 3.91, 7.55], "Si74": [9.55, 11.15, 9.48], "Si75": [2.54, 10.13, 11.44], "Si76": [1.23, 6.99, 0.02], "Si77": [10.85, 9.31, 1.02], "Si78": [3.82, 8.29, 0.74], "Si79": [5.73, 7.65, 10.69], "Si80": [1.28, 7.89, 5.18], "Si81": [9.57, 0.42, 5.51], "Si82": [10.37, 9.19, 3.91], "Si83": [8.11, 8.6, 9.3], "Si84": [7.85, 5.89, 7.96], "Si85": [3.59, 8.6, 8.82], "Si86": [5.63, 6.13, 5.65], "Si87": [6.75, 11.07, 8.69], "Si88": [8.7, 7.67, 2.13], "Si89": [5.91, 4.7, 10.13], "Si90": [0.65, 4.19, 10.08], "Si91": [2.87, 6.34, 7.09], "Si92": [5.47, 10.8, 3.89], "Si93": [10.89, 1.11, 7.92], "Si94": [5.82, 7.87, 2.92], "Si95": [3.24, 10.19, 6.12], "Si96": [6.72, 0.65, 6.44], "Si97": [4.03, 0.35, 10.66], "Si98": [0.32, 3.05, 0.6], "Si99": [9.45, 3.27, 4.8], "Si100": [10.43, 5.05, 2.49], "Si101": [5.29, 3.13, 0.09], "Si102": [1.47, 5.98, 2.95], "Si103": [3.26, 3.78, 8.63], "Si104": [3.12, 3.77, 1.92], "Si105": [5.14, 1.8, 2.71], "Si106": [6.44, 3.27, 5.12], "Si107": [11.2, 0.36, 0.21], "Mn108": [2.36, 0.97, 8.18]}}, "gap_in_hse06_ev": 7.48, "gap_in_r2scan_ev": 6.37, "levels": [{"charges": "+1/0", "above_valence_edge_in_hse06_ev": 1.43, "below_conduction_edge_in_hse06_ev": 6.05, "above_valence_edge_in_r2scan_ev": 1.15}, {"charges": "0/−1", "above_valence_edge_in_hse06_ev": 3.48, "below_conduction_edge_in_hse06_ev": 4.0, "above_valence_edge_in_r2scan_ev": 3.16}, {"charges": "−1/−2", "above_valence_edge_in_hse06_ev": 6.09, "below_conduction_edge_in_hse06_ev": 1.39, "above_valence_edge_in_r2scan_ev": 5.51}], "vertical_levels": [{"from_charge": "+1", "to_charge": "0", "above_valence_edge_in_hse06_ev": 2.92, "below_conduction_edge_in_hse06_ev": 4.56}, {"from_charge": "0", "to_charge": "+1", "above_valence_edge_in_hse06_ev": 0.06, "below_conduction_edge_in_hse06_ev": 7.42}, {"from_charge": "0", "to_charge": "−1", "above_valence_edge_in_hse06_ev": 5.06, "below_conduction_edge_in_hse06_ev": 2.42}, {"from_charge": "−1", "to_charge": "0", "above_valence_edge_in_hse06_ev": 1.93, "below_conduction_edge_in_hse06_ev": 5.54}, {"from_charge": "−1", "to_charge": "−2", "above_valence_edge_in_hse06_ev": 8.09, "below_conduction_edge_in_hse06_ev": -0.61, "notes_on_hse06": ["Here it lies within the conduction band."]}, {"from_charge": "−2", "to_charge": "−1", "above_valence_edge_in_hse06_ev": 4.37, "below_conduction_edge_in_hse06_ev": 3.11}], "u_by_charge_in_hse06_ev": {"0": 2.05, "−1": 2.61}, "states_in_hse06": [{"charge": "+1", "unpaired_electrons": 2, "carriers": "on or beside the defect", "lowest_of_the_charges_tried_at_fermi_levels": "below 1.43 eV", "formation_energy_in_r2scan_ev": 4.05, "correction_included_in_hse06_ev": 0.45, "bonds_of_the_added_Mn": "O at 1.66, O at 1.66, O at 1.67, O at 1.67 Å", "atoms_with_most_spin": [{"atom": "Mn108", "spin": 1.71}], "unpaired_electrons_tried_in_either_method": [0, 2], "starts": {"HSE06": 1, "r²SCAN": 10}, "largest_force_ev_per_angstrom": 0.046}, {"charge": "0", "unpaired_electrons": 3, "carriers": "on or beside the defect", "lowest_of_the_charges_tried_at_fermi_levels": "above 1.43 eV and below 3.48 eV", "formation_energy_in_r2scan_ev": 5.19, "bonds_of_the_added_Mn": "O at 1.72, O at 1.73, O at 1.75, O at 1.76 Å", "atoms_with_most_spin": [{"atom": "Mn108", "spin": 2.71}], "unpaired_electrons_tried_in_either_method": [1, 3], "starts": {"HSE06": 1, "r²SCAN": 10}, "largest_force_ev_per_angstrom": 0.044, "relaxed_positions_of_atoms_that_moved_over_0.15_angstrom": {"O13": [6.35, 2.22, 6.31], "O18": [7.96, 3.83, 5.09], "O25": [0.79, 1.43, 8.41], "O29": [9.77, 3.81, 3.31], "O30": [7.29, 8.31, 10.61], "O47": [3.57, 2.4, 8.1], "O50": [5.79, 6.17, 11.07], "O52": [2.17, 9.05, 5.55], "O64": [4.67, 4.43, 9.43], "O70": [2.18, -0.14, 6.81], "Si89": [5.99, 4.79, 10.27], "Si103": [3.35, 3.86, 8.75], "Mn108": [2.45, 1.05, 8.06]}}, {"charge": "−1", "unpaired_electrons": 4, "carriers": "on or beside the defect", "lowest_of_the_charges_tried_at_fermi_levels": "above 3.48 eV and below 6.09 eV", "formation_energy_in_r2scan_ev": 8.35, "correction_included_in_hse06_ev": 0.35, "bonds_of_the_added_Mn": "O at 1.82, O at 1.82, O at 1.82, O at 1.85 Å", "atoms_with_most_spin": [{"atom": "Mn108", "spin": 3.66}], "unpaired_electrons_tried_in_either_method": [0, 2, 4], "starts": {"HSE06": 1, "r²SCAN": 16}, "largest_force_ev_per_angstrom": 0.018, "relaxed_positions_of_atoms_that_moved_over_0.15_angstrom": {"O3": [8.94, 4.95, 7.45], "O4": [9.22, 1.68, 4.51], "O6": [8.02, 0.18, 9.42], "O7": [5.76, 9.42, 3.44], "O10": [10.9, 0.74, 6.23], "O13": [6.39, 2.22, 6.32], "O14": [11.31, 4.63, 8.42], "O16": [9.27, 6.19, 2.09], "O17": [9.85, 2.45, 8.0], "O18": [7.87, 3.88, 5.03], "O21": [3.81, 11.26, 11.54], "O23": [1.19, 10.81, 11.37], "O25": [0.77, 1.71, 8.24], "O26": [10.74, 4.36, 1.01], "O29": [9.67, 3.83, 3.25], "O30": [7.35, 8.36, 10.63], "O31": [9.94, 0.1, 11.08], "O32": [7.1, 7.64, 2.1], "O33": [9.51, 9.52, 9.43], "O39": [10.84, 11.58, 8.22], "O40": [3.53, 2.37, 2.65], "O41": [3.91, 9.39, 7.48], "O45": [3.34, 0.01, 9.39], "O47": [3.59, 2.41, 8.2], "O49": [8.34, 0.34, 6.56], "O50": [5.91, 6.18, 11.09], "O52": [2.34, 8.97, 5.4], "O53": [10.43, 3.74, 5.84], "O54": [5.93, 2.53, 3.78], "O55": [4.19, 10.71, 5.1], "O59": [1.76, 7.14, 3.75], "O61": [5.97, 11.29, 10.0], "O63": [-0.09, 3.03, 10.92], "O64": [4.57, 4.53, 9.51], "O65": [2.63, 4.82, 2.91], "O67": [11.58, 5.51, 3.28], "O68": [1.72, 3.32, 0.96], "O70": [1.9, -0.43, 7.11], "Si74": [9.73, 11.14, 9.3], "Si79": [5.86, 7.75, 10.76], "Si89": [5.95, 4.79, 10.27], "Si92": [5.36, 10.86, 4.01], "Si93": [10.97, 1.26, 7.77], "Si97": [4.23, 0.31, 10.64], "Si98": [0.2, 3.07, 0.48], "Si100": [10.31, 5.0, 2.4], "Si102": [1.39, 5.85, 2.89], "Si103": [3.3, 3.85, 8.77], "Si104": [3.01, 3.67, 1.84]}}, {"charge": "−2", "unpaired_electrons": 5, "carriers": "on or beside the defect", "lowest_of_the_charges_tried_at_fermi_levels": "above 6.09 eV", "formation_energy_in_r2scan_ev": 13.86, "correction_included_in_hse06_ev": 1.52, "bonds_of_the_added_Mn": "O at 1.95, O at 1.99, O at 1.99, O at 2.00 Å", "atoms_with_most_spin": [{"atom": "Mn108", "spin": 4.6}], "unpaired_electrons_tried_in_either_method": [1, 3, 5], "starts": {"HSE06": 1, "r²SCAN": 21}, "largest_force_ev_per_angstrom": 0.02, "relaxed_positions_of_atoms_that_moved_over_0.15_angstrom": {"O4": [9.24, 1.65, 4.61], "O7": [6.18, 9.47, 3.15], "O9": [9.44, 8.48, 0.99], "O13": [6.49, 2.26, 6.31], "O14": [11.29, 4.59, 8.51], "O16": [9.36, 6.11, 2.18], "O17": [9.71, 2.46, 8.03], "O18": [7.94, 3.91, 4.98], "O25": [0.65, 1.68, 8.42], "O27": [2.15, 3.72, 9.78], "O29": [9.84, 3.74, 3.32], "O30": [7.28, 8.49, 10.64], "O33": [9.43, 9.57, 9.49], "O34": [6.56, 11.52, 4.77], "O40": [3.6, 2.39, 2.73], "O45": [2.86, 0.19, 9.6], "O46": [2.86, 4.86, 7.6], "O47": [3.98, 2.57, 8.13], "O49": [8.3, 0.26, 6.59], "O50": [6.0, 6.26, 11.11], "O52": [2.16, 9.05, 5.6], "O54": [6.01, 2.49, 3.79], "O55": [4.4, 10.05, 4.83], "O58": [8.34, 7.27, 8.57], "O64": [4.5, 4.72, 9.65], "O70": [2.47, -0.05, 6.45], "Si79": [5.82, 7.81, 10.75], "Si89": [5.94, 4.86, 10.31], "Si93": [10.88, 1.27, 7.89], "Si103": [3.42, 3.87, 8.77], "Mn108": [2.52, 1.22, 7.93]}}], "notes_on_the_results": {"warnings": ["HSE06 often shares a hole between two O in silica, as at five of our six sites of Al there, where spin resonance finds it on one."]}}